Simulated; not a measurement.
{"formula": "Sc4MgIr2Cu", "space_group": "R-3m", "property": "plasma frequency and Fermi velocity", "method": {"name": "r²SCAN", "program": "The DFT code and BoltzTraP2 26.3.1", "known_error": "In our tests on 28 metals, its plasma frequencies missed the measured ones by 13% in the median and were mostly too high, most of all in the magnets Fe and FeSn, at 1.7 and 2.6 times the measured."}, "notes": ["BoltzTraP2 interpolated the bands from 2891 irreducible k-points. The sums over the Fermi surface are at 300 K, without spin–orbit coupling. The plasma frequency is Drude's, unscreened. All electrons are taken to have one mean free path λ, which isn't calculated. Correlations that make electrons heavier are left out."], "structure": {"cell": {"a": 4.63, "c": 22.753}, "sites": [["Sc", "6c", 0, 0, 0.129], ["Sc", "6c", 0, 0, 0.3797], ["Mg", "3a", 0, 0, 0], ["Ir", "6c", 0, 0, 0.2519], ["Cu", "3b", 0, 0, 0.5]], "relaxed_in": "r²SCAN", "starting_structure": "a calculated one from the Alexandria database"}, "values": {"plasma_frequency_eV": 3.58, "rms_fermi_velocity_1e5_m_per_s": 3.6, "resistivity_times_mean_free_path_1e-16_ohm_m2": 14.5, "lowest_plasma_frequency_eV": 3.36, "highest_plasma_frequency_eV": 3.68, "resistivity_times_mean_free_path_along_best_axis_1e-16_ohm_m2": 13.8, "resistivity_times_mean_free_path_along_worst_axis_1e-16_ohm_m2": 16.0}, "ground_state": {"method": "r²SCAN", "program": "dft", "energy_above_hull_meV_per_atom": 22, "magnetic_order": "none"}, "notes_on_the_results": {"notes": ["The plasma frequency is 3.68 eV in the ab plane and 3.36 along c, with a root mean square of 3.58. On their own k-mesh, these sums have 0.67 states per eV and atom at the Fermi level.", "The resistivity times λ is 13.8 × 10⁻¹⁶ Ω m² in the ab plane and 16.0 along c, with a harmonic mean of 14.5."]}, "run_times": {"this_property": ["r²SCAN single point with band energies, 2 runs (8 atoms, 392 k-points): 13 s (bands at 58 k-points) and 14 s (bands at 144 k-points) on 4 vCPUs (AMD EPYC).", "r²SCAN single point with band energies, 8 runs (8 atoms, 392 k-points): from 12 s (bands at 396 k-points) to 23 s (bands at 1,445 k-points) on 16 vCPUs (AMD EPYC), summing to 2.1 min.", "BoltzTraP2, band interpolation and Boltzmann transport, 5 runs (8 atoms, 4 bands): from 3 s (58 irreducible k-points) to 56 s (2,891 irreducible k-points) on 4 vCPUs (AMD EPYC), summing to 71 s.", "Together these used 40 vCPU-minutes."]}}